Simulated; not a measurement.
{"formula": "Bi2Ti4O11", "space_group": "C2/m", "property": "Seebeck coefficient against doping and temperature", "of": {"carriers": "holes"}, "method": {"name": "Boltzmann equation at a constant relaxation time, on r²SCAN's bands with spin–orbit coupling", "program": "The DFT code and BoltzTraP2 26.3.1", "known_error": "In our only tests with gaps over 1 eV in r²SCAN, on three oxides and TiCoSb, whose gaps reach 2.2 eV, it fell short of all 14 measured coefficients, typically by a third."}, "notes": ["BoltzTraP2 interpolated the bands from 244 k-points that symmetry leaves distinct, and misses further points near the edges by about 1 meV.", "Each mass is that of one parabolic band with as many holes and the same conductivity or Seebeck coefficient.", "While one sign of carrier conducts, the coefficient depends on how the relaxation time changes with energy, and not on its length. The second set of values has scattering in proportion to the density of states, which in doped crystals missed measurements by more, nearly always falling short, and sometimes had the wrong sign.", "The highest power factor is sought among the dopings of 10¹⁷ to 10²¹ per cm³ that give the coefficient the carriers' own sign, and leave the Fermi level within 0.5 eV of the gap.", "Doping only moves the Fermi level in the static crystal's bands, which is crude at 10²¹ per cm³. Phonon drag and polarons are left out, and whether the crystal can be so doped or so heated isn't calculated."], "caution": "Some of these results are doubtful; see the notes after them.", "values": {"net_doping_per_cm3": [1e+18, 1e+19, 1e+20, 1e+21], "seebeck_coefficient_microvolt_per_K": {"300 K": [648, 450, 252, 65], "600 K": [708, 510, 312, 121], "900 K": [751, 552, 355, 164]}, "seebeck_coefficient_with_scattering_by_density_of_states_microvolt_per_K": {"300 K": [637, 438, 240, 55], "600 K": [691, 492, 294, 98], "900 K": [722, 524, 325, 128]}, "seebeck_coefficient_by_axis_microvolt_per_K": {"best conducting": {"300 K": [653, 455, 257, 77], "600 K": [717, 518, 320, 128], "900 K": [754, 556, 358, 163]}, "second": {"300 K": [637, 439, 239, 28], "600 K": [681, 483, 284, 89], "900 K": [731, 533, 336, 155]}, "third": {"300 K": [673, 475, 278, 103], "600 K": [792, 595, 399, 226], "900 K": [876, 678, 481, 287]}}, "conductivity_over_relaxation_time_1e18_per_ohm_m_s": {"300 K": [0.015, 0.15, 1.4, 12], "600 K": [0.013, 0.13, 1.3, 11], "900 K": [0.011, 0.11, 1.1, 10]}, "conductivity_over_relaxation_time_by_axis_1e18_per_ohm_m_s": {"best conducting": {"300 K": [0.03, 0.3, 3.0, 28], "600 K": [0.028, 0.28, 2.8, 26], "900 K": [0.025, 0.25, 2.5, 23]}, "second": {"300 K": [0.013, 0.13, 1.3, 9.2], "600 K": [0.01, 0.1, 0.97, 7.0], "900 K": [0.0078, 0.078, 0.76, 6.2]}, "third": {"300 K": [0.00028, 0.0028, 0.029, 0.33], "600 K": [0.00036, 0.0036, 0.037, 0.45], "900 K": [0.00053, 0.0053, 0.054, 0.65]}}, "fermi_level_below_the_valence_band_top_eV": {"300 K": [-0.14, -0.08, -0.02, 0.09], "600 K": [-0.33, -0.21, -0.09, 0.07], "900 K": [-0.53, -0.35, -0.17, 0.04]}, "conductivity_mass_in_electron_masses": {"300 K": [1.9, 1.9, 2.0, 2.3], "600 K": [2.2, 2.2, 2.2, 2.5], "900 K": [2.5, 2.5, 2.6, 2.8]}, "seebeck_mass_in_electron_masses": {"300 K": [3.3, 3.3, 3.2, 2.2], "600 K": [2.6, 2.6, 2.6, 2.3], "900 K": [2.4, 2.4, 2.4, 2.3]}, "highest_power_factor_over_relaxation_time_1e10_W_per_m_K2_s": {"300 K": 11, "600 K": 18, "900 K": 27}, "doping_at_that_power_factor_per_cm3": {"300 K": 3e+20, "600 K": 5e+20, "900 K": 9e+20}, "seebeck_coefficient_at_that_power_factor_microvolt_per_K": {"300 K": 173, "600 K": 175, "900 K": 170}, "gap_of_these_bands_eV": 2.5}, "structure": {"cell": {"a": 14.723, "b": 3.777, "c": 10.164, "beta": 132.79}, "sites": [["Bi", "4i", 0.3898, 0, 0.1404], ["Ti", "4i", 0.1191, 0, 0.5331], ["Ti", "4i", 0.1618, 0, 0.2183], ["O", "2a", 0, 0, 0], ["O", "4i", 0.0633, 0, 0.6683], ["O", "4i", 0.1255, 0, 0.3551], ["O", "4i", 0.2094, 0, 0.0501], ["O", "4i", 0.2994, 0, 0.7601], ["O", "4i", 0.3547, 0, 0.4291]], "relaxed_in": "r²SCAN", "starting_structure": "a calculated one from the Materials Project"}, "ground_state": {"method": "r²SCAN", "program": "dft", "energy_above_hull_meV_per_atom": 0, "magnetic_order": "none"}, "notes_on_the_results": {"notes": ["The bands have a gap of 2.50 eV, against a gap of 2.50 eV without spin–orbit coupling.", "Within 0.3 eV of their top, the valence bands have maxima at the zone-boundary point k = (0.5, 0.5, 0) (one valley) and at the zone-boundary point k = (0.5, 0.5, 0) (one valley, 0.19 eV lower). Here k is in the reciprocal axes of the conventional cell. Valleys with a barrier of under 15 meV between them count as one.", "The values without an axis are for grains of all orientations side by side. In so low a symmetry the axes are the conductivity's principal ones, which are found anew at each doping and temperature. It can conduct under 5% as well along the third as it does at best, so the coefficient there is of little use.", "The remaining notes are on the crystal's structure and ground state.", "Without spin–orbit coupling, a wide gap in r²SCAN of an oxide of Bi is typically within about 10% of the measured edge of absorption."]}, "run_times": {"this_property": ["r²SCAN+SOC single point with band energies, 2 runs (17 atoms, 48 k-points): 52 s (bands at 60 k-points) and 6.1 min (bands at 224 k-points) on 16 vCPUs.", "BoltzTraP2, band interpolation and Boltzmann transport (17 atoms, 16 bands, 244 irreducible k-points): 5 s on 4 vCPUs (Intel Xeon).", "BoltzTraP2, band interpolation and search for valleys (17 atoms, 16 bands, 244 irreducible k-points): 3 s on 4 vCPUs (Intel Xeon).", "Together these used 1.9 vCPU-hours."]}}